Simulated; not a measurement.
{"formula": "Nb2O3", "space_group": "R-3", "property": "electric field gradients and quadrupole couplings", "method": {"name": "r²SCAN", "program": "dft", "known_error": "In our tests on 74 crystals, 83 quadrupole couplings of various elements lay typically 10% from the measured ones, and within 25% four times in five, though small ones can be far off."}, "notes": ["The gradients are for atoms at rest. Vzz is the tensor's principal value of largest size. A coupling is the size of eQVzz/h, for the isotope's tabulated quadrupole moment Q (Stone, IAEA, INDC(NDS)-0833, 2021). A site's number counts its element's sites in the structure's order."], "caution": "The crystal's structure or ground state is in some doubt; see the notes after the results.", "values": {"sites": {"Nb1": {"Vzz_1e21_V_per_m2": 5.02, "asymmetry": 0.0, "Vzz_axis": "along c", "isotope": "93Nb", "quadrupole_coupling_size_MHz": 38.8, "highest_NQR_line_MHz": 6.47}, "Nb2": {"Vzz_1e21_V_per_m2": 5.47, "asymmetry": 0.69, "Vzz_axis": "at 59° to its shortest bond (to O)", "isotope": "93Nb", "quadrupole_coupling_size_MHz": 42.3, "highest_NQR_line_MHz": 6.77}, "O1": {"Vzz_1e21_V_per_m2": 1.28, "asymmetry": 0.55, "isotope": "17O", "quadrupole_coupling_size_MHz": 0.792, "highest_NQR_line_MHz": 0.226}, "O2": {"Vzz_1e21_V_per_m2": 0.89, "asymmetry": 0.78, "isotope": "17O", "quadrupole_coupling_size_MHz": 0.55, "highest_NQR_line_MHz": 0.151}}}, "structure": {"cell": {"a": 8.071, "c": 14.522}, "sites": [["Nb", "6c", 0, 0, 0.2218], ["Nb", "18f", 0.0204, 0.2087, 0.4226], ["O", "18f", 0.0228, 0.202, 0.6757], ["O", "18f", 0.0813, 0.2402, 0.1636]], "relaxed_in": "r²SCAN", "starting_structure": "a guess, made by putting other elements into another crystal's structure, and relaxing or resizing it with learned potentials"}, "ground_state": {"method": "r²SCAN", "program": "dft", "energy_above_hull_meV_per_atom": 0, "magnetic_order": "none"}, "notes_on_the_results": {"notes": ["By Löwdin's projections, Nb1's d orbitals hold 3.13 electrons, and dxy + dx²−y² − (dxz + dyz)/2 − dz² is +0.06, with z along the axis of Vzz; Nb2's d orbitals hold 3.68 electrons, and dxy + dx²−y² − (dxz + dyz)/2 − dz² is +0.26, with z along the axis of Vzz. These counts move charge from anions to cations, so they compare only between sites with like neighbours, and to about 0.03 electron. A positive imbalance makes Vzz more positive, but uneven p orbitals, which aren't counted, often outweigh it.", "The remaining notes are on the crystal's structure and ground state.", "In r²SCAN, a gap as narrow as this crystal's is often half the real one, or less."]}, "run_times": {"this_property": ["r²SCAN single point with electric field gradients (20 atoms, 162 k-points): 10 s on 16 vCPUs (AMD EPYC).", "r²SCAN single point (20 atoms, 162 k-points): 8 s on 16 vCPUs (AMD EPYC).", "Together these used 4.8 vCPU-minutes."]}}